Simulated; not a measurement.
{"formula": "NbV6W5", "space_group": "Immm", "property": "plasma frequency and Fermi velocity", "method": {"name": "r²SCAN", "program": "The DFT code and BoltzTraP2 26.3.1", "known_error": "In our tests on 28 metals, its plasma frequencies missed the measured ones by 13% in the median and were mostly too high, most of all in the magnets Fe and FeSn, at 1.7 and 2.6 times the measured."}, "notes": ["The sums over the Fermi surface are at 300 K, without spin–orbit coupling. The plasma frequency is Drude's, unscreened. All electrons are taken to have one mean free path λ, which isn't calculated. Correlations that make electrons heavier are left out."], "caution": "Some of these results are doubtful; see the notes after them.", "values": {"plasma_frequency_eV": 6.74, "rms_fermi_velocity_1e5_m_per_s": 5.01, "resistivity_times_mean_free_path_1e-16_ohm_m2": 6.08, "lowest_plasma_frequency_eV": 6.36, "highest_plasma_frequency_eV": 7.43, "resistivity_times_mean_free_path_along_best_axis_1e-16_ohm_m2": 5.11, "resistivity_times_mean_free_path_along_worst_axis_1e-16_ohm_m2": 6.91}, "structure": {"cell": {"a": 4.352, "b": 6.159, "c": 13.076}, "sites": [["Nb", "2a", 0, 0, 0], ["V", "4h", 0, 0.2462, 0.5], ["V", "8l", 0, 0.2518, 0.1683], ["W", "2d", 0.5, 0, 0.5], ["W", "4i", 0, 0, 0.3332], ["W", "4j", 0.5, 0, 0.1672]], "relaxed_in": "r²SCAN", "starting_structure": "a calculated one from the Alexandria database"}, "ground_state": {"method": "r²SCAN", "program": "dft", "energy_above_hull_meV_per_atom": 38, "magnetic_order": "none"}, "notes_on_the_results": {"notes": ["The plasma frequency is 7.43 eV along b, 6.39 along c and 6.36 along a, with a root mean square of 6.74. On their own k-mesh, these sums have 1.01 states per eV and atom at the Fermi level.", "The resistivity times λ is 5.11 × 10⁻¹⁶ Ω m² along b, 6.53 along c and 6.91 along a, with a harmonic mean of 6.08.", "A check of the slopes at some points suggests that the interpolation makes the plasma frequency about 5% too low."]}, "run_times": {"this_property": ["r²SCAN single point with band energies, 26 runs (12 atoms, 243 k-points): from 8 s (bands at 77 k-points) to 40 s (bands at 1,077 k-points) on 16 vCPUs (AMD EPYC), summing to 11 min.", "BoltzTraP2, band interpolation and Boltzmann transport, 4 runs (12 atoms, 14 bands): from 9 s (77 irreducible k-points) to 24 s (1,331 irreducible k-points) on 4 vCPUs (AMD EPYC), summing to 61 s.", "BoltzTraP2, band interpolation and Boltzmann transport, 2 runs (12 atoms, 14 bands): 91 s (4,232 irreducible k-points) and 13 min (12,926 irreducible k-points) on 32 vCPUs.", "Together these used 11 vCPU-hours."]}}